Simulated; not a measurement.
{"formula": "Sc5Pt2As", "space_group": "I4/mcm", "property": "electric field gradients and quadrupole couplings", "method": {"name": "r²SCAN", "program": "dft", "known_error": "In our tests on 74 crystals, 83 quadrupole couplings of various elements lay typically 10% from the measured ones, and within 25% four times in five, though small ones can be far off."}, "notes": ["The gradients are for atoms at rest. Vzz is the tensor's principal value of largest size. A coupling is the size of eQVzz/h, for the isotope's tabulated quadrupole moment Q (Stone, IAEA, INDC(NDS)-0833, 2021). A site's number counts its element's sites in the structure's order.", "Spin–orbit coupling is left out, which can move the gradients at and beside Pt. In our tests it moved some heavy elements' by next to nothing, and Bi's in Bi₂Se₃ by over half."], "caution": "Some of these results are doubtful; see the notes after them.", "structure": {"cell": {"a": 6.955, "c": 13.246}, "sites": [["Sc", "4c", 0, 0, 0], ["Sc", "16l", 0.159, 0.659, 0.1478], ["Pt", "8h", 0.3592, 0.8592, 0], ["As", "4a", 0, 0, 0.25]], "relaxed_in": "r²SCAN", "starting_structure": "a guess, made by putting other elements into a structure that a learned potential had relaxed, and scaling its cell"}, "values": {"sites": {"Sc1": {"Vzz_1e21_V_per_m2": 6.21, "asymmetry": 0.0, "isotope": "45Sc", "quadrupole_coupling_size_MHz": 33.1, "highest_NQR_line_MHz": 7.08}, "Sc2": {"Vzz_1e21_V_per_m2": -1.78, "asymmetry": 0.86, "isotope": "45Sc", "quadrupole_coupling_size_MHz": 9.46, "highest_NQR_line_MHz": 1.86}, "Pt": {"Vzz_1e21_V_per_m2": null}, "As": {"Vzz_1e21_V_per_m2": 2.85, "asymmetry": 0.0, "Vzz_axis": "along c", "isotope": "75As", "quadrupole_coupling_size_MHz": 21.4, "highest_NQR_line_MHz": 10.7}}}, "ground_state": {"method": "r²SCAN", "program": "dft", "energy_above_hull_meV_per_atom": 86, "magnetic_order": "none"}, "notes_on_the_results": {"notes": ["In 10²¹ V/m², Vzz comes out as +30.0 (asymmetry 0.44) at Pt. That isn't given as a value, since it's what is left of large parts that cancel, on which our codes have disagreed.", "By Löwdin's projections, As's p orbital along the axis of Vzz holds 1.38 electrons, and the two across it 1.41 each on average. These counts move charge from anions to cations, so they compare only between sites with like neighbours, and to about 0.03 electron. In our tests an imbalance of under 0.2 electron followed the gradient poorly.", "At Sc1 and Sc2, a coarser mesh of k-points may change the gradient by up to a quarter, or by 0.04 × 10²¹ V/m² where it is small.", "Where the asymmetry is near 1, Vzz's sign and axis say little."]}, "run_times": {"this_property": ["r²SCAN single point with electric field gradients (16 atoms, 600 k-points): 9 s on 16 vCPUs (AMD EPYC).", "r²SCAN single point with electric field gradients (16 atoms, 288 k-points): 52 s on 4 vCPUs (Intel Xeon).", "r²SCAN single point (16 atoms, 288 k-points): 70 s on 4 vCPUs (Intel Xeon).", "Together these used 11 vCPU-minutes."]}}